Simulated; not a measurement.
{"series": "A molecule breaks one of a surface atom's bonds (the etchant: HF; the surface: β-Si₃N₄(0001) with 6.0 NH₂ and 6.0 NH per nm²; the site: 1; the bond: to *NH (a back bond); the atom's end groups: (OH); the atom's bonds to the solid: 3)", "what_changes": "the proton's relay", "about": "These values are gathered from the members' own records, and the series may have further members that aren't given here. A pair of members is compared in the methods that have both. The methods disagree on it if two put it in opposite orders, each by more than any stated margin, and it's otherwise too close to tell if one is within that margin. Signs are counted likewise. A percentage is null where the mean size is within the margin. Agreement between methods doesn't show that they're right.", "quantities": [{"quantity": "the barrier from the lowest earlier minimum on the surface to the saddle, in eV", "methods_and_checks": ["Plane-wave PAW DFT on slabs in VASP 6.6.1, with no zero-point terms. A learned potential proposed the structures, r²SCAN+rVV10 converged them, and any other method is a single point on those. Where 17 saddles from the same search were set against experiments, mostly for small molecules on silicon and metals, r²SCAN+rVV10's energy from the gas was off by 0.38 eV on average (70% of their mean size), and too low in 16. Against seven measured activation energies of eliminations from silanes, halodisilanes and germanes in the gas, r²SCAN+rVV10 with zero-point terms was off by 0.18 eV on average (8%), and missed our mark on the changes between like reactions (0.28 eV off, or about 100% of their mean size). On those molecules ωB97M-V (7%) and CCSD(T) (5%) met our marks. The highest step of one atom's removal didn't predict the measured activation energies of eight whole etches of Si and SiO₂, and missed our mark. Three of those, all by halogens or their atoms, had a stage for which no path to a stable product was found, and the other five were off by 0.8 eV on average (about 80%). These checks, and any counts of repeated searches, are from calculations in our DFT code, another code. The quickest 26 of 28 steps that were searched afresh in both codes had the same sort of outcome, though in one a search found only a part of the path. Their r²SCAN+rVV10 barriers and other energies differed by a mean 0.018 eV (under 2%), and by at most 0.05 eV but for two reaction energies (0.13 and 0.28 eV), whose searches probably found different products. The other 2 weren't compared. RPBE has no dispersion term, so can put a state that dispersion binds, as it does a large adsorbed molecule, far too high. The methods' agreement is therefore also counted without it. A value “on a cluster” is a hybrid's on the slab, corrected to the named method on a cluster that is cut from it, and so isn't independent of that hybrid's."], "members": [{"member": "H₂O", "note": "Its own record lists a doubt. The bond may stay as a dative one, so this is an addition across it. In its adsorbed complex a proton is shared or has passed to a base.", "r²SCAN+rVV10": 1.38, "CCSD(T) on a cluster": 1.48, "HSE06-D3(BJ)": 1.36, "rev-vdW-DF2": 1.33, "RPBE": 1.5, "ωB97M-V on a cluster": 1.42}, {"member": "none", "note": "Its own record lists a doubt. The bond may stay as a dative one, so this is an addition across it.", "r²SCAN+rVV10": 1.26, "CCSD(T) on a cluster": 1.44, "HSE06-D3(BJ)": 1.42, "rev-vdW-DF2": 1.27, "RPBE": 1.64, "ωB97M-V on a cluster": 1.35}], "agreement": {"margin": 0.03, "all methods but CCSD(T) on a cluster and RPBE and ωB97M-V on a cluster": {"on_each_member's_sign": {"agree": 2, "disagree": 0}, "on_each_pair's_order": {"agree": 0, "disagree": 1}}, "all methods": {"on_each_member's_sign": {"agree": 2, "disagree": 0}, "on_each_pair's_order": {"agree": 0, "disagree": 1}}, "HSE06-D3(BJ) against r²SCAN+rVV10": {"on_each_member's_sign": {"agree": 2, "disagree": 0}, "on_each_pair's_order": {"agree": 0, "disagree": 1}, "mean_difference": 0.07, "mean_absolute_difference_as_percent_of_the_mean_size": 6.8, "mean_absolute_difference_in_changes_between_members_as_percent_of_their_mean_size": 150.0}, "rev-vdW-DF2 against r²SCAN+rVV10": {"on_each_member's_sign": {"agree": 2, "disagree": 0}, "on_each_pair's_order": {"agree": 1, "disagree": 0}, "mean_difference": -0.02, "mean_absolute_difference_as_percent_of_the_mean_size": 2.3, "mean_absolute_difference_in_changes_between_members_as_percent_of_their_mean_size": 50.0}, "CCSD(T) on a cluster against r²SCAN+rVV10": {"on_each_member's_sign": {"agree": 2, "disagree": 0}, "on_each_pair's_order": {"agree": 1, "disagree": 0}, "mean_difference": 0.14, "mean_absolute_difference_as_percent_of_the_mean_size": 10.6, "mean_absolute_difference_in_changes_between_members_as_percent_of_their_mean_size": 66.7}, "RPBE against r²SCAN+rVV10": {"on_each_member's_sign": {"agree": 2, "disagree": 0}, "on_each_pair's_order": {"agree": 0, "disagree": 1}, "mean_difference": 0.25, "mean_absolute_difference_as_percent_of_the_mean_size": 18.9, "mean_absolute_difference_in_changes_between_members_as_percent_of_their_mean_size": 216.7}, "ωB97M-V on a cluster against r²SCAN+rVV10": {"on_each_member's_sign": {"agree": 2, "disagree": 0}, "on_each_pair's_order": {"agree": 1, "disagree": 0}, "mean_difference": 0.065, "mean_absolute_difference_as_percent_of_the_mean_size": 4.9, "mean_absolute_difference_in_changes_between_members_as_percent_of_their_mean_size": 41.7}}}, {"quantity": "the largest rise on the whole way from the reactants to the products, any desorption included, in eV", "methods_and_checks": ["Plane-wave PAW DFT on slabs in VASP 6.6.1, with no zero-point terms. A learned potential proposed the structures, r²SCAN+rVV10 converged them, and any other method is a single point on those. Where 17 saddles from the same search were set against experiments, mostly for small molecules on silicon and metals, r²SCAN+rVV10's energy from the gas was off by 0.38 eV on average (70% of their mean size), and too low in 16. Against seven measured activation energies of eliminations from silanes, halodisilanes and germanes in the gas, r²SCAN+rVV10 with zero-point terms was off by 0.18 eV on average (8%), and missed our mark on the changes between like reactions (0.28 eV off, or about 100% of their mean size). On those molecules ωB97M-V (7%) and CCSD(T) (5%) met our marks. The highest step of one atom's removal didn't predict the measured activation energies of eight whole etches of Si and SiO₂, and missed our mark. Three of those, all by halogens or their atoms, had a stage for which no path to a stable product was found, and the other five were off by 0.8 eV on average (about 80%). These checks, and any counts of repeated searches, are from calculations in our DFT code, another code. The quickest 26 of 28 steps that were searched afresh in both codes had the same sort of outcome, though in one a search found only a part of the path. Their r²SCAN+rVV10 barriers and other energies differed by a mean 0.018 eV (under 2%), and by at most 0.05 eV but for two reaction energies (0.13 and 0.28 eV), whose searches probably found different products. The other 2 weren't compared. RPBE has no dispersion term, so can put a state that dispersion binds, as it does a large adsorbed molecule, far too high. The methods' agreement is therefore also counted without it. A value “on a cluster” is a hybrid's on the slab, corrected to the named method on a cluster that is cut from it, and so isn't independent of that hybrid's."], "members": [{"member": "H₂O", "note": "Its own record lists a doubt. The bond may stay as a dative one, so this is an addition across it. In its adsorbed complex a proton is shared or has passed to a base. It includes the relay's own desorption. In r²SCAN+rVV10 its surface after the step lies 0.34 eV above the lowest product found, so a better way to the gas may need up to that much less.", "r²SCAN+rVV10": 2.01, "CCSD(T) on a cluster": 1.87, "HSE06-D3(BJ)": 1.97, "rev-vdW-DF2": 1.97, "RPBE": 1.82, "ωB97M-V on a cluster": 1.87}, {"member": "none", "note": "Its own record lists a doubt. The bond may stay as a dative one, so this is an addition across it.", "r²SCAN+rVV10": 1.26, "CCSD(T) on a cluster": 1.44, "HSE06-D3(BJ)": 1.42, "rev-vdW-DF2": 1.27, "RPBE": 1.64, "ωB97M-V on a cluster": 1.35}], "agreement": {"margin": 0.03, "all methods but CCSD(T) on a cluster and RPBE and ωB97M-V on a cluster": {"on_each_member's_sign": {"agree": 2, "disagree": 0}, "on_each_pair's_order": {"agree": 1, "disagree": 0}}, "all methods": {"on_each_member's_sign": {"agree": 2, "disagree": 0}, "on_each_pair's_order": {"agree": 1, "disagree": 0}}, "HSE06-D3(BJ) against r²SCAN+rVV10": {"on_each_member's_sign": {"agree": 2, "disagree": 0}, "on_each_pair's_order": {"agree": 1, "disagree": 0}, "mean_difference": 0.06, "mean_absolute_difference_as_percent_of_the_mean_size": 6.1, "mean_absolute_difference_in_changes_between_members_as_percent_of_their_mean_size": 26.7}, "rev-vdW-DF2 against r²SCAN+rVV10": {"on_each_member's_sign": {"agree": 2, "disagree": 0}, "on_each_pair's_order": {"agree": 1, "disagree": 0}, "mean_difference": -0.015, "mean_absolute_difference_as_percent_of_the_mean_size": 1.5, "mean_absolute_difference_in_changes_between_members_as_percent_of_their_mean_size": 6.7}, "CCSD(T) on a cluster against r²SCAN+rVV10": {"on_each_member's_sign": {"agree": 2, "disagree": 0}, "on_each_pair's_order": {"agree": 1, "disagree": 0}, "mean_difference": 0.02, "mean_absolute_difference_as_percent_of_the_mean_size": 9.8, "mean_absolute_difference_in_changes_between_members_as_percent_of_their_mean_size": 42.7}, "RPBE against r²SCAN+rVV10": {"on_each_member's_sign": {"agree": 2, "disagree": 0}, "on_each_pair's_order": {"agree": 1, "disagree": 0}, "mean_difference": 0.095, "mean_absolute_difference_as_percent_of_the_mean_size": 17.4, "mean_absolute_difference_in_changes_between_members_as_percent_of_their_mean_size": 76.0}, "ωB97M-V on a cluster against r²SCAN+rVV10": {"on_each_member's_sign": {"agree": 2, "disagree": 0}, "on_each_pair's_order": {"agree": 1, "disagree": 0}, "mean_difference": -0.025, "mean_absolute_difference_as_percent_of_the_mean_size": 7.0, "mean_absolute_difference_in_changes_between_members_as_percent_of_their_mean_size": 30.7}}}, {"quantity": "the saddle's energy from the gas, in eV", "methods_and_checks": ["Plane-wave PAW DFT on slabs in VASP 6.6.1, with no zero-point terms. A learned potential proposed the structures, r²SCAN+rVV10 converged them, and any other method is a single point on those. Where 17 saddles from the same search were set against experiments, mostly for small molecules on silicon and metals, r²SCAN+rVV10's energy from the gas was off by 0.38 eV on average (70% of their mean size), and too low in 16. Against seven measured activation energies of eliminations from silanes, halodisilanes and germanes in the gas, r²SCAN+rVV10 with zero-point terms was off by 0.18 eV on average (8%), and missed our mark on the changes between like reactions (0.28 eV off, or about 100% of their mean size). On those molecules ωB97M-V (7%) and CCSD(T) (5%) met our marks. The highest step of one atom's removal didn't predict the measured activation energies of eight whole etches of Si and SiO₂, and missed our mark. Three of those, all by halogens or their atoms, had a stage for which no path to a stable product was found, and the other five were off by 0.8 eV on average (about 80%). These checks, and any counts of repeated searches, are from calculations in our DFT code, another code. The quickest 26 of 28 steps that were searched afresh in both codes had the same sort of outcome, though in one a search found only a part of the path. Their r²SCAN+rVV10 barriers and other energies differed by a mean 0.018 eV (under 2%), and by at most 0.05 eV but for two reaction energies (0.13 and 0.28 eV), whose searches probably found different products. The other 2 weren't compared. RPBE has no dispersion term, so can put a state that dispersion binds, as it does a large adsorbed molecule, far too high. The methods' agreement is therefore also counted without it. A value “on a cluster” is a hybrid's on the slab, corrected to the named method on a cluster that is cut from it, and so isn't independent of that hybrid's."], "members": [{"member": "H₂O", "note": "Its own record lists a doubt. The bond may stay as a dative one, so this is an addition across it. In its adsorbed complex a proton is shared or has passed to a base.", "r²SCAN+rVV10": -0.03, "CCSD(T) on a cluster": 0.37, "HSE06-D3(BJ)": 0.13, "rev-vdW-DF2": 0.01, "RPBE": 0.84, "ωB97M-V on a cluster": 0.25}, {"member": "none", "note": "Its own record lists a doubt. The bond may stay as a dative one, so this is an addition across it.", "r²SCAN+rVV10": 0.53, "CCSD(T) on a cluster": 0.83, "HSE06-D3(BJ)": 0.74, "rev-vdW-DF2": 0.58, "RPBE": 1.2, "ωB97M-V on a cluster": 0.7}], "agreement": {"margin": 0.03, "all methods but CCSD(T) on a cluster and RPBE and ωB97M-V on a cluster": {"on_each_member's_sign": {"agree": 1, "disagree": 0, "too_close_to_tell": 1}, "on_each_pair's_order": {"agree": 1, "disagree": 0}}, "all methods": {"on_each_member's_sign": {"agree": 1, "disagree": 0, "too_close_to_tell": 1}, "on_each_pair's_order": {"agree": 1, "disagree": 0}}, "HSE06-D3(BJ) against r²SCAN+rVV10": {"on_each_member's_sign": {"agree": 1, "disagree": 0, "too_close_to_tell": 1}, "on_each_pair's_order": {"agree": 1, "disagree": 0}, "mean_difference": 0.185, "mean_absolute_difference_as_percent_of_the_mean_size": 66.1, "mean_absolute_difference_in_changes_between_members_as_percent_of_their_mean_size": 8.9}, "rev-vdW-DF2 against r²SCAN+rVV10": {"on_each_member's_sign": {"agree": 1, "disagree": 0, "too_close_to_tell": 1}, "on_each_pair's_order": {"agree": 1, "disagree": 0}, "mean_difference": 0.045, "mean_absolute_difference_as_percent_of_the_mean_size": 16.1, "mean_absolute_difference_in_changes_between_members_as_percent_of_their_mean_size": 1.8}, "CCSD(T) on a cluster against r²SCAN+rVV10": {"on_each_member's_sign": {"agree": 1, "disagree": 0, "too_close_to_tell": 1}, "on_each_pair's_order": {"agree": 1, "disagree": 0}, "mean_difference": 0.35, "mean_absolute_difference_as_percent_of_the_mean_size": 125.0, "mean_absolute_difference_in_changes_between_members_as_percent_of_their_mean_size": 17.9}, "RPBE against r²SCAN+rVV10": {"on_each_member's_sign": {"agree": 1, "disagree": 0, "too_close_to_tell": 1}, "on_each_pair's_order": {"agree": 1, "disagree": 0}, "mean_difference": 0.77, "mean_absolute_difference_as_percent_of_the_mean_size": 275.0, "mean_absolute_difference_in_changes_between_members_as_percent_of_their_mean_size": 35.7}, "ωB97M-V on a cluster against r²SCAN+rVV10": {"on_each_member's_sign": {"agree": 1, "disagree": 0, "too_close_to_tell": 1}, "on_each_pair's_order": {"agree": 1, "disagree": 0}, "mean_difference": 0.225, "mean_absolute_difference_as_percent_of_the_mean_size": 80.4, "mean_absolute_difference_in_changes_between_members_as_percent_of_their_mean_size": 19.6}}}, {"quantity": "the adsorption energy, in eV", "methods_and_checks": ["Plane-wave PAW DFT on slabs in VASP 6.6.1, with no zero-point terms. A learned potential proposed the structures, r²SCAN+rVV10 converged them, and any other method is a single point on those. Where 17 saddles from the same search were set against experiments, mostly for small molecules on silicon and metals, r²SCAN+rVV10's energy from the gas was off by 0.38 eV on average (70% of their mean size), and too low in 16. Against seven measured activation energies of eliminations from silanes, halodisilanes and germanes in the gas, r²SCAN+rVV10 with zero-point terms was off by 0.18 eV on average (8%), and missed our mark on the changes between like reactions (0.28 eV off, or about 100% of their mean size). On those molecules ωB97M-V (7%) and CCSD(T) (5%) met our marks. The highest step of one atom's removal didn't predict the measured activation energies of eight whole etches of Si and SiO₂, and missed our mark. Three of those, all by halogens or their atoms, had a stage for which no path to a stable product was found, and the other five were off by 0.8 eV on average (about 80%). These checks, and any counts of repeated searches, are from calculations in our DFT code, another code. The quickest 26 of 28 steps that were searched afresh in both codes had the same sort of outcome, though in one a search found only a part of the path. Their r²SCAN+rVV10 barriers and other energies differed by a mean 0.018 eV (under 2%), and by at most 0.05 eV but for two reaction energies (0.13 and 0.28 eV), whose searches probably found different products. The other 2 weren't compared. RPBE has no dispersion term, so can put a state that dispersion binds, as it does a large adsorbed molecule, far too high. The methods' agreement is therefore also counted without it. A value “on a cluster” is a hybrid's on the slab, corrected to the named method on a cluster that is cut from it, and so isn't independent of that hybrid's."], "members": [{"member": "H₂O", "note": "Its own record lists a doubt. The bond may stay as a dative one, so this is an addition across it. In its adsorbed complex a proton is shared or has passed to a base.", "r²SCAN+rVV10": -1.41, "CCSD(T) on a cluster": -1.03, "HSE06-D3(BJ)": -1.23, "rev-vdW-DF2": -1.32, "RPBE": -0.62, "ωB97M-V on a cluster": -1.12}, {"member": "none", "note": "Its own record lists a doubt. The bond may stay as a dative one, so this is an addition across it.", "r²SCAN+rVV10": -0.73, "CCSD(T) on a cluster": -0.62, "HSE06-D3(BJ)": -0.67, "rev-vdW-DF2": -0.69, "RPBE": -0.44, "ωB97M-V on a cluster": -0.65}], "agreement": {"margin": 0.03, "all methods but CCSD(T) on a cluster and RPBE and ωB97M-V on a cluster": {"on_each_member's_sign": {"agree": 2, "disagree": 0}, "on_each_pair's_order": {"agree": 1, "disagree": 0}}, "all methods": {"on_each_member's_sign": {"agree": 2, "disagree": 0}, "on_each_pair's_order": {"agree": 1, "disagree": 0}}, "HSE06-D3(BJ) against r²SCAN+rVV10": {"on_each_member's_sign": {"agree": 2, "disagree": 0}, "on_each_pair's_order": {"agree": 1, "disagree": 0}, "mean_difference": 0.12, "mean_absolute_difference_as_percent_of_the_mean_size": 11.2, "mean_absolute_difference_in_changes_between_members_as_percent_of_their_mean_size": 17.6}, "rev-vdW-DF2 against r²SCAN+rVV10": {"on_each_member's_sign": {"agree": 2, "disagree": 0}, "on_each_pair's_order": {"agree": 1, "disagree": 0}, "mean_difference": 0.065, "mean_absolute_difference_as_percent_of_the_mean_size": 6.1, "mean_absolute_difference_in_changes_between_members_as_percent_of_their_mean_size": 7.4}, "CCSD(T) on a cluster against r²SCAN+rVV10": {"on_each_member's_sign": {"agree": 2, "disagree": 0}, "on_each_pair's_order": {"agree": 1, "disagree": 0}, "mean_difference": 0.245, "mean_absolute_difference_as_percent_of_the_mean_size": 22.9, "mean_absolute_difference_in_changes_between_members_as_percent_of_their_mean_size": 39.7}, "RPBE against r²SCAN+rVV10": {"on_each_member's_sign": {"agree": 2, "disagree": 0}, "on_each_pair's_order": {"agree": 1, "disagree": 0}, "mean_difference": 0.54, "mean_absolute_difference_as_percent_of_the_mean_size": 50.5, "mean_absolute_difference_in_changes_between_members_as_percent_of_their_mean_size": 73.5}, "ωB97M-V on a cluster against r²SCAN+rVV10": {"on_each_member's_sign": {"agree": 2, "disagree": 0}, "on_each_pair's_order": {"agree": 1, "disagree": 0}, "mean_difference": 0.185, "mean_absolute_difference_as_percent_of_the_mean_size": 17.3, "mean_absolute_difference_in_changes_between_members_as_percent_of_their_mean_size": 30.9}}}, {"quantity": "the reaction energy, in eV", "methods_and_checks": ["Plane-wave PAW DFT on slabs in VASP 6.6.1, with no zero-point terms. A learned potential proposed the structures, r²SCAN+rVV10 converged them, and any other method is a single point on those. Where 17 saddles from the same search were set against experiments, mostly for small molecules on silicon and metals, r²SCAN+rVV10's energy from the gas was off by 0.38 eV on average (70% of their mean size), and too low in 16. Against seven measured activation energies of eliminations from silanes, halodisilanes and germanes in the gas, r²SCAN+rVV10 with zero-point terms was off by 0.18 eV on average (8%), and missed our mark on the changes between like reactions (0.28 eV off, or about 100% of their mean size). On those molecules ωB97M-V (7%) and CCSD(T) (5%) met our marks. The highest step of one atom's removal didn't predict the measured activation energies of eight whole etches of Si and SiO₂, and missed our mark. Three of those, all by halogens or their atoms, had a stage for which no path to a stable product was found, and the other five were off by 0.8 eV on average (about 80%). These checks, and any counts of repeated searches, are from calculations in our DFT code, another code. The quickest 26 of 28 steps that were searched afresh in both codes had the same sort of outcome, though in one a search found only a part of the path. Their r²SCAN+rVV10 barriers and other energies differed by a mean 0.018 eV (under 2%), and by at most 0.05 eV but for two reaction energies (0.13 and 0.28 eV), whose searches probably found different products. The other 2 weren't compared. RPBE has no dispersion term, so can put a state that dispersion binds, as it does a large adsorbed molecule, far too high. The methods' agreement is therefore also counted without it. A value “on a cluster” is a hybrid's on the slab, corrected to the named method on a cluster that is cut from it, and so isn't independent of that hybrid's. A relay comes back unchanged, so it can't change this energy. Any differences here only show which forms of the surface and the product each case's search found."], "members": [{"member": "H₂O", "note": "Its own record lists a doubt. The bond may stay as a dative one, so this is an addition across it. In its adsorbed complex a proton is shared or has passed to a base. It's to the lowest product found. The path's own is +0.60 eV in r²SCAN+rVV10. ", "r²SCAN+rVV10": 0.26, "HSE06-D3(BJ)": 0.46, "rev-vdW-DF2": 0.36, "RPBE": 0.87}, {"member": "none", "note": "Its own record lists a doubt. The bond may stay as a dative one, so this is an addition across it. It's to the lowest product found. The path's own is +0.33 eV in r²SCAN+rVV10. ", "r²SCAN+rVV10": 0.26, "HSE06-D3(BJ)": 0.46, "rev-vdW-DF2": 0.35, "RPBE": 0.87}], "agreement": {"margin": 0.03, "all methods but RPBE": {"on_each_member's_sign": {"agree": 2, "disagree": 0}, "on_each_pair's_order": {"agree": 0, "disagree": 0, "too_close_to_tell": 1}}, "all methods": {"on_each_member's_sign": {"agree": 2, "disagree": 0}, "on_each_pair's_order": {"agree": 0, "disagree": 0, "too_close_to_tell": 1}}, "HSE06-D3(BJ) against r²SCAN+rVV10": {"on_each_member's_sign": {"agree": 2, "disagree": 0}, "on_each_pair's_order": {"agree": 0, "disagree": 0, "too_close_to_tell": 1}, "mean_difference": 0.2, "mean_absolute_difference_as_percent_of_the_mean_size": 76.9, "mean_absolute_difference_in_changes_between_members_as_percent_of_their_mean_size": null}, "rev-vdW-DF2 against r²SCAN+rVV10": {"on_each_member's_sign": {"agree": 2, "disagree": 0}, "on_each_pair's_order": {"agree": 0, "disagree": 0, "too_close_to_tell": 1}, "mean_difference": 0.095, "mean_absolute_difference_as_percent_of_the_mean_size": 36.5, "mean_absolute_difference_in_changes_between_members_as_percent_of_their_mean_size": null}, "RPBE against r²SCAN+rVV10": {"on_each_member's_sign": {"agree": 2, "disagree": 0}, "on_each_pair's_order": {"agree": 0, "disagree": 0, "too_close_to_tell": 1}, "mean_difference": 0.61, "mean_absolute_difference_as_percent_of_the_mean_size": 234.6, "mean_absolute_difference_in_changes_between_members_as_percent_of_their_mean_size": null}}}]}